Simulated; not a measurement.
{"formula": "FrAgPuSe3", "space_group": "Cmcm", "property": "magnetic ground state among collinear orders", "method": {"name": "r²SCAN+rVV10", "program": "dft", "known_error": "On compounds of Ce, Yb and the actinides in our tests, it told rightly whether a magnet has a net moment or is an antiferromagnet in 29 of 41, and gave moments to 30 of 43 that have no magnetic order."}, "notes": ["The moments are spins alone, and a site's is that within a sphere whose radius is about 0.4 of its atom's shortest bond.", "A label such as Se1 counts that element's sites, in the structure's order.", "The values with spin–orbit coupling rest on a further run, with no atom moved and the spins started along c. All the others leave it out. A small change in an actinide's spin doesn't show that the coupling matters little.", "Nearly all the compounds of Fr from which the hull is built are copies of like elements' compounds, so a missing competing phase is likelier than usual.", "A partly filled 5f shell has several states in r²SCAN, and a calculation can end in one that is up to 0.1 eV per atom above the lowest, with another gap and another ranking of the magnetic orders.", "The moments on plutonium are the spins alone, without the orbital moment, which opposes the spin and is usually as large or larger. The real moments on plutonium, and their order, may be quite different, or they may vanish. With five 5f electrons plutonium's real moment is about 1 μB at most, and with six it is zero, so a larger spin here doesn't mean a larger real moment.", "r²SCAN puts the filled 5f levels of plutonium too high and the empty ones too low, so the real gap may be much wider than r²SCAN's."], "caution": "Some of these results are doubtful; see the notes after them.", "structure": {"cell": {"a": 4.266, "b": 15.86, "c": 10.865}, "sites": [["Fr", "4c", 0, 0.2548, 0.25], ["Ag", "4c", 0, 0.5422, 0.25], ["Pu", "4a", 0, 0, 0], ["Se", "4c", 0, 0.943, 0.25], ["Se", "8f", 0, 0.3831, 0.5383]], "relaxed_in": "r²SCAN+rVV10", "starting_structure": "a guess, made by putting other elements into another crystal's structure, with its cell estimated from like compounds, by learned potentials and a fit to DFT's volumes"}, "values": {"magnetic_order": "antiferromagnetic", "kind_of_order_is_decided_in_this_method": false, "net_moment_μB_per_formula_unit": 0.0, "site_moments_μB": {"Ag": [0.06, -0.06], "Pu": [4.29, -4.29], "Se1": [0.12, -0.12], "Se2": [0.11, -0.11]}, "with_spin_orbit": {"sizes_of_spin_moments_μB": {"Pu": 4.07}}, "without_it_on_the_same_k_points": {"sizes_of_spin_moments_μB": {"Pu": 4.29}}, "list_of_orders": [{"order": "the ground state's order (spins opposed in none of the Pu–Pu pairs at 4.27 Å, none at 5.43 Å and all at 8.21 Å)", "energy_meV_per_magnetic_atom": -0.6}, {"order": "parallel spins", "energy_meV_per_magnetic_atom": 0}, {"order": "spins opposed in none of the Pu–Pu pairs at 4.27 Å, half at 5.43 Å and all at 8.21 Å", "energy_meV_per_magnetic_atom": 9.9}, {"order": "spins opposed in none of the Pu–Pu pairs at 4.27 Å, half at 5.43 Å and none at 8.21 Å", "energy_meV_per_magnetic_atom": 10.3}, {"order": "spins opposed in none of the Pu–Pu pairs at 4.27 Å, all at 5.43 Å and all at 8.21 Å", "energy_meV_per_magnetic_atom": 19.2}]}, "ground_state": {"method": "r²SCAN+rVV10", "program": "dft", "energy_above_hull_meV_per_atom": 0}, "notes_on_the_results": {"notes": ["By their coarse meshes of k-points, the list's energies can be several meV off.", "The magnetic order is undecided, since the lowest states are too close to rank with confidence. One of them has a net moment of 4.0 μB per formula unit, and the values are for another. Spins are parallel out to 6.91 Å, and opposed in all of the Pu–Pu pairs at 8.21 Å and in none at 8.53 Å. The spins form alternating (010) layers, 7.9 Å apart. The pairs that Se bridges at over 140° are Pu–Se–Pu at 5.43 Å (143°), all parallel.", "This is the lowest state found from nine collinear starts. The list's distances and energies, per Pu, are from rougher runs with fewer k-points, on the structure relaxed from parallel spins. With the full k-points, and relaxed only where that promised a gain, this state lies 0.6 meV per Pu below parallel spins. Relaxing this order promised next to no gain, so its structure is the one to which the parallel start relaxed. The list leaves out further states, from +19.0 up.", "The ground state's band edges weren't searched for again with spin–orbit coupling, so its gap with that may be too wide."]}}